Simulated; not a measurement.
{"property": "adsorption energy", "adsorbate": "SiH3", "adsorbate_name": "silyl radical", "adsorbate_formula": "H3Si", "surface": "bare NiSi(010), in the setting Pnma, whose b is the shortest axis", "series": ["Adsorption of SiHx on bare NiSi(010), in the setting Pnma, whose b is the shortest axis, changing the number of H", "Adsorption of SiH3 on bare silicides and aluminides, changing the compound"], "definition": "The energy of the slab with one adsorbate, less those of the relaxed clean slab and the free adsorbate, so that a negative one means binding. It has no zero-point, thermal or spin–orbit term.", "method": "Plane-wave PAW DFT, with a dipole correction and Gaussian smearing of 0.2 eV, extrapolated to none. r²SCAN+rVV10 relaxed the slabs at a cutoff of 570 eV with a shifted 2×2 mesh, and their energies are single points with a shifted 3×3 mesh. rev-vdW-DF2, vdW-DF2 and RPBE each relaxed the lowest structure and its references again, with no search of its own (so a looser form may be lower in it) and with the slab scaled to its own lattice, at 510 eV (570 for vdW-DF2). The free adsorbate is in a box, at Γ with 0.01 eV of smearing. The DFT code's cutoffs are the middle of a smooth edge, and its single points have its search for lower electronic states. The slab's runs have no spin, and that with the adsorbate was tested for a magnetic state.", "slab": "The slab was cut from the bulk crystal, with 5 atomic layers. The lowest 2 are held at the bulk's places. Its cell has 40 Ni and 40 Si, and one adsorbate on one side, which is 0.89 per nm².", "search": "The learned potential PET-MAD with D3 and another learned potential proposed poses from 208 starts and 48 further moves. DFT took a few steps in 13 trials, and went on to relax 7. The search was for the whole molecule, and didn't look for its reactions, whose products may lie much lower. Starts were put in contact, so a barrier may lie between the gas and a structure here.", "known_errors": "This sort of face wasn't checked against measurements. On others r²SCAN+rVV10 mostly bound small adsorbates too strongly, with mean errors of 23% for atoms, radicals and CO on bare metals, 31% for other molecules there and 41% on bare conducting compounds. Against the RPA on its own structures, on Cu, Ru, Mo and TiN, r²SCAN+rVV10 bound molecules more strongly by 0.42 eV on average (44%, in 38 cases), and atoms and radicals by 0.45 eV (12%, in 17). rev-vdW-DF2 did so by 21% and 13%. In 70 random cases, two searches that were at least as thorough as this one differed by over 0.05 eV in five (by up to 1.2 eV, or about 50%), and in a sixth only one of them found a minimum with the molecule whole. So a lower structure is missed in a few per cent or more. In 25 cases, 1.3 to 2 times the area moved the energy by 0.02 eV on average (1%), and 0.19 at most. On ten metallic faces two more held layers moved CO's and O's energies by 0.06 eV on average (2%), and by 0.13 at most.", "notes": ["This five-layer slab takes a (1×2) distortion of up to 0.5 Å, which is calculated and not a measured one, and an adsorbate can change it.", "The energies here count from a higher, metastable form."], "doubts": ["Some of these results are doubtful; see the notes after them."], "adsorption_energy_eV": {"r²SCAN+rVV10": -2.74, "rev-vdW-DF2": -2.53, "vdW-DF2": -1.96, "RPBE": -1.94}, "agreement": "The 4 functionals agree on the sign. They span 0.80 eV, or 29% of r²SCAN+rVV10's value.", "lower_product_from_another_start": {"about": "So in r²SCAN+rVV10 the whole adsorbate is at best metastable. The barrier to this wasn't calculated and may be high, and other products may lie lower.", "binding": "It is split into SiH2 (bonded to the surface's Ni and Si) and H (bonded to the surface's Si). Within the adsorbate 1 Si–H bond opened.", "energy_from_the_same_zero_eV": {"r²SCAN+rVV10": -3.5, "rev-vdW-DF2": -3.29, "vdW-DF2": -2.49, "RPBE": -2.56}}, "in_r²SCAN+rVV10": {"geometry": {"about": "A bond here is a distance within 0.4 Å of the sum of two covalent radii, or 0.3 Å with H.", "binding": "Its Si is bonded to 2 Ni and 1 Si of the surface; 2 of its H are each bonded to 1 Ni of the surface.", "bonds_to_the_surface": {"adsorbate Si (which had bonds to 3 H) to surface Ni": {"ang": [2.31, 2.5], "bond_index_ICOBI": [0.24, 0.18]}, "adsorbate H (which had bonds to 1 Si) to surface Ni": {"ang": [1.6, 1.66], "bond_index_ICOBI": [0.19, 0.14]}, "adsorbate Si (which had bonds to 3 H) to surface Si": {"ang": [2.33], "bond_index_ICOBI": [0.9]}}, "height_of_its_lowest_Si_over_the_outermost_Ni_and_Si_ang": 1.72, "its_most_changed_bonds_free_and_adsorbed_ang": {"Si–H": [[1.482, 1.652], [1.482, 1.605], [1.482, 1.488]]}, "angles_free_and_adsorbed_deg": {"at its bonded Si": [[111.5, 111.5, 111.5], [93.6, 98.3, 111.8]]}, "largest_move_in_the_slab_but_for_H_ang": {"Ni": 0.36}, "shortest_distance_to_its_periodic_images_ang": 8.18}, "parts_of_the_energy_eV": {"straining_the_slab": 0.43, "straining_the_adsorbate": 0.55, "joining_the_two_in_those_shapes": -3.72}, "rVV10's_term_within_the_whole_eV": -0.22, "bader_charges_e": {"net_on_the_adsorbate's_atoms": -0.12, "at_its_closest_bonds_before_and_after": {"adsorbate H (which had bonds to 1 Si)": [-0.69, -0.55], "surface Si": [0.27, 0.26], "adsorbate Si (which had bonds to 3 H)": [2.07, 1.7], "surface Ni": [-0.28, -0.17]}}, "dipole_of_the_free_adsorbate_debye": 0.02, "work_function_clean_and_covered_eV": [4.81, 4.58], "d_band_centre_of_the_clean_site_from_the_fermi_level_eV": {"Ni": -1.93}, "moments_muB": {"free_adsorbate": 1.0, "clean_slab": 0.0, "slab_with_the_adsorbate": 0.0, "of_which_on_the_adsorbate_by_hirshfeld": 0.0}, "vibrations": {"about": "Harmonic and unscaled. The slab is fixed but for atoms bonded to the adsorbate (unless 6.5 or more times as heavy as their partner), so some modes are partly the slab's. The zero-point change is with all of it fixed. The adsorbed list has only modes with over 12% of their kinetic energy on the adsorbate. Modes against the surface are rough, and those under 100 cm⁻¹ aren't listed.", "free_per_cm": [2242, 2241, 2203, 932, 931, 718], "adsorbed_per_cm": [2171, 1561, 1501, 1373, 1296, 641, 549, 539, 454, 416, 291, 182, 179, 172, 153, 134, 110], "change_of_zero_point_energy_on_adsorption_eV": 0.09}, "other_relaxed_structures": [{"binding": "Its Si is bonded to 1 Ni and 1 Si of the surface; 1 of its H is bonded to 1 Ni of the surface.", "closest_bonds": ["adsorbate Si (which had bonds to 3 H) to surface Si, 2.28 Å", "adsorbate H (which had bonds to 1 Si) to surface Ni, 1.66 Å"], "energy_from_the_same_zero_eV": -2.7}, {"binding": "Its Si is bonded to 2 Ni of the surface; 1 of its H is bonded to 1 Ni of the surface.", "closest_bonds": ["adsorbate Si (which had bonds to 3 H) to surface Ni, 2.27 Å", "adsorbate Si (which had bonds to 3 H) to surface Ni, 2.33 Å"], "energy_from_the_same_zero_eV": -2.67}, {"binding": "1 of its H is bonded to 1 Ni of the surface; its Si is bonded to 1 Ni and 1 Si of the surface. Within the slab 4 Ni–Si bonds opened.", "closest_bonds": ["adsorbate H (which had bonds to 1 Si) to surface Ni, 1.61 Å", "adsorbate Si (which had bonds to 3 H) to surface Si, 2.37 Å"], "energy_from_the_same_zero_eV": -2.57}], "structure": {"about": "In Å, from the slab's nearest atom, with z along the outward normal.", "cell_ang": [[10.179, 0.0, 0.0], [0.0, 11.095, 0.0], [0.0, 0.0, 24.0]], "adsorbate": ["Si 0.59 -1.61 1.54", "H 0.42 -1.82 3.01", "H 2.20 -1.66 1.49", "H 0.03 -0.05 1.60"], "nearest_atoms_of_the_slab": ["Ni 0.00 0.00 0.00", "Ni 2.45 -1.03 -0.03", "Si -0.80 -2.51 -0.09", "Si 4.22 -2.42 -0.22", "Si 1.89 1.31 -0.22", "Si -0.76 2.35 -0.17", "Si 0.99 -1.82 -1.64", "Ni -2.53 -1.04 -0.19", "Ni 2.63 -3.48 -1.58", "Ni 5.11 -0.30 -0.29", "Si -1.51 -0.04 -1.83", "Si 1.69 -5.12 -0.14", "Si 3.47 -0.03 -1.81"]}}, "as_the_other_functionals_relaxed_it": {"rev-vdW-DF2": {"lattice_longer_by_percent": 0.9, "binding": "Its Si is bonded to 2 Ni and 1 Si of the surface; 2 of its H are each bonded to 1 Ni of the surface. Within the slab 2 Ni–Si bonds formed.", "bond_from_its_Si_to_Ni_ang": 2.33, "clean_slab's_largest_move_from_r²SCAN+rVV10's_scaled_one_ang": 0.5}, "vdW-DF2": {"lattice_longer_by_percent": 4.0, "binding": "Its Si is bonded to 1 Si of the surface. Within the slab 3 Ni–Si bonds opened and 2 Ni–Si bonds formed.", "bond_from_its_Si_to_Si_ang": 2.4, "clean_slab's_largest_move_from_r²SCAN+rVV10's_scaled_one_ang": 0.5}, "RPBE": {"lattice_longer_by_percent": 1.8, "bond_from_its_Si_to_Ni_ang": 2.36}}, "orbital_levels_from_the_vacuum_eV": {"about": "An empty level within 1.2 eV of the vacuum is left out.", "r²SCAN+rVV10": {"free_adsorbate": {"highest_filled": -5.62, "lowest_empty": -2.9}}}, "notes_on_the_results": {"doubts": ["In vdW-DF2 the adsorbate moved the slab otherwise than in r²SCAN+rVV10, by up to 1.9 Å.", "In rev-vdW-DF2 an atom of the slab far from the adsorbate moved by 0.4 Å, so that value may depend on the size of the cell, and compare two forms of the slab."]}, "runs_below": "They are those on the slab with its adsorbate, and any that ran out of memory. The references' had like inputs, and are left out with their warnings. The first steps were stopped after six on purpose, which the DFT code can call a failure.", "run_times": ["relaxations with a learned potential, and not DFT (84 atoms): 16 s on one shared H100.", "search for poses with the learned potential PET-MAD-S 1.6.0 and D3 (84 atoms): 950 s on 16 vCPUs (AMD EPYC).", "r²SCAN+rVV10 first steps from several poses in the DFT code, 4 runs (84 atoms): 323 to 1,164 s each on 8 vCPUs (AMD EPYC, Intel Xeon).", "r²SCAN+rVV10 relaxation, 4 runs (84 atoms): 120 to 502 s each on 8 vCPUs (AMD EPYC, Intel Xeon).", "r²SCAN+rVV10 forces at displaced structures, for vibrations, in the DFT code (84 atoms): 2,285 s on 8 vCPUs (AMD EPYC).", "r²SCAN+rVV10 single point (84 atoms): 1,145 s on 16 vCPUs (AMD EPYC).", "r²SCAN+rVV10 single point, 4 runs (84 atoms): 294 to 503 s each on 8 vCPUs (AMD EPYC, Intel Xeon).", "rev-vdW-DF2 relaxation, 2 runs (84 atoms): 117 to 460 s each on 8 vCPUs (AMD EPYC, Intel Xeon).", "rev-vdW-DF2 single point, 2 runs (84 atoms): 200 to 244 s each on 8 vCPUs (Intel Xeon).", "vdW-DF2 relaxation, 2 runs (84 atoms): 182 to 484 s each on 8 vCPUs (AMD EPYC, Intel Xeon).", "vdW-DF2 single point, 2 runs (84 atoms): 161 to 177 s each on 8 vCPUs (Intel Xeon).", "RPBE relaxation, 2 runs (84 atoms): 78 to 149 s each on 8 vCPUs (AMD EPYC, Intel Xeon).", "RPBE single point, 2 runs (84 atoms): 73 to 133 s each on 8 vCPUs (AMD EPYC, Intel Xeon)."]}